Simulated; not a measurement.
{"formula": "SiO2", "space_group": "P3_221", "property": "point defect", "of": {"defect": "Au on Si's site"}, "method": {"name": "r²SCAN supercell at one k-point, searched from several starting structures in PBEsol, corrected for its size, and set against HSE06's band edges", "program": "VASP 6.6.1, with our DFT code for the band edges and the permittivity, and pydefect 0.10.1 for the correction", "known_error": "Twenty-nine levels of Ti to Cu, nearly all in tetrahedral semiconductors, were 0.2 eV from measured ones on average, but both in gaps of over 3.5 eV were 0.8 too high; formation energies were 0.5 eV off for Schottky and Frenkel pairs, nearly all in halides, and a like calculation of neutral oxygen vacancies was 0.8 eV off; those tests had no 4d or 5d guest."}, "notes": ["Charges from +3 to −3 were calculated, in a supercell of 72 atoms whose images lie 9.8 Å apart. There, at one mean-value k-point, away from Γ, VASP relaxed 34 defect structures with PBEsol, and then, with r²SCAN, the best at each charge that the defect held. A relaxation stops, often at its first step in the second functional, once it is predicted to gain under 4 meV more in the first or 8 meV in the second, and that gain is counted. One that runs out of steps may have up to 50 meV left. The size correction (after Kumagai and Oba) uses a static permittivity of 4.4 to 4.6 by axis.", "Each charge's spin was chosen at a k-point that splits degenerate levels, and in PBEsol unless another came close there, so a higher one may be the true one. Only the nearest neighbours are listed, so longer bonds may be left out.", "Spin–orbit coupling is left out, though it is strong in the 5d shell of Au, so any level or spin that involves that shell is less sure.", "The remaining notes are on the crystal's structure and ground state.", "The gap in r²SCAN is typically 20 to 30% too narrow, by our tests."], "caution": "Some of these results are doubtful; see the notes after them.", "values": {"stable_charges": null, "transition_levels": null, "formation_energy_with_fermi_level_at_valence_band_top_eV": null, "formation_energy_with_fermi_level_in_mid_gap_eV": null}, "structure": {"cell": {"a": 4.923, "c": 5.418}, "sites": [["Si", "3a", 0.4693, 0, "2/3"], ["O", "6c", 0.1448, 0.7315, 0.5483]], "relaxed_in": "r²SCAN", "starting_structure": "a measured one from the Crystallography Open Database"}, "ground_state": {"method": "r²SCAN", "program": "our DFT code", "energy_above_hull_meV_per_atom": 0, "magnetic_order": "none"}, "notes_on_the_results": {"notes": ["The band edges are HSE06's, by our DFT code, 7.8 eV apart. Aligned by the mean electrostatic potential, HSE06's valence-band top lies 0.88 eV below r²SCAN's, and its conduction-band bottom 0.30 eV above r²SCAN's, whose gap is 6.60 eV with the supercell's settings. Unless it is said below, a deep level stays put while those edges move, so its depth changes by that edge's shift.", "The defect's levels aren't settled, since at a charge of +1 a run didn't finish or didn't settle.", "The study goes on without counting those runs of the defect, so none of the numbers below is settled. As the Fermi level rises through the gap, the defect's charge goes from +3 to +2, then +1, then 0, then −1, then −2, then −3. (+3/+2) lies 0.07 eV above the valence-band top and 7.71 eV below the conduction-band bottom. (+2/+1) lies 0.95 eV above the valence-band top and 6.83 eV below the conduction-band bottom. (+1/0) lies 1.33 eV above the valence-band top and 6.45 eV below the conduction-band bottom. (0/−1) lies 2.68 eV above the valence-band top and 5.10 eV below the conduction-band bottom. (−1/−2) lies 5.27 eV above the valence-band top and 2.51 eV below the conduction-band bottom. (−2/−3) lies 6.53 eV above the valence-band top and 1.25 eV below the conduction-band bottom.", "At a charge of −1, it has 4 O at 1.97 to 2.00 Å, where Si had 4 O at 1.61 Å, and 4 O atoms have moved 0.8 to 0.9 Å off their sites. At a charge of −2, with one unpaired electron and 58% of the atoms' spin on one Au, it has 4 O at 1.98 to 2.36 Å, where Si had 4 O at 1.61 Å, and lies 0.8 Å off the site, and 2 O atoms have moved 0.9 Å away from the defect's site. At a charge of 0, with one unpaired electron and 72% of the atoms' spin on one Au and two O, it has 4 O at 1.93 to 1.96 Å, where Si had 4 O at 1.61 Å, and 4 O atoms have moved 0.7 to 0.8 Å off their sites. At a charge of +1, with two unpaired electrons and 81% of the atoms' spin on one Au and four O, it has 4 O at 1.91 to 1.94 Å, where Si had 4 O at 1.61 Å, and 4 O atoms have moved 0.7 to 0.8 Å off their sites. At a charge of −3, it has 3 O at 2.04 to 2.31 Å and 1 Si at 2.37 Å, where Si had 4 O at 1.61 Å (of which 1 O is now 2.56 Å away), and lies 0.7 Å off the site, and one O atom has moved 1.2 Å away from the defect's site.", "Formation energy, not settled: 5.08 eV with the Fermi level in mid-gap (3.95 eV at the valence-band top and −2.56 eV at the conduction-band bottom), under the conditions of growth that favour the defect most, with chemical potentials, counted from the elements at 0 K, of 0.00 eV for Au and −6.86 eV for Si, in equilibrium with elemental Au and O₂ gas at 1000 K and 1 bar. Where the energy is below zero, the defect would form until it had moved the Fermi level.", "At a charge of 0 the defect can capture an electron from the conduction-band bottom, which frees 5.10 eV. Its luminescence isn't settled, since its levels aren't, so these numbers are only for information. The atoms then move, by 2.7 amu^½ Å in mass-weighted distance, and give 0.85 eV to phonons, so the emission peaks at 4.25 eV. Of that relaxation, 0.40 eV is the correction for the cell's size, mostly for the ions' polarisation beyond it. The motion and its forces are only those within the cell. By the forces that set off that motion, the phonons' mean energy is 95 meV, and so the Huang–Rhys factor is 8.9. That makes the band 0.67 eV wide at half its height in the cold, and 0.69 eV at 300 K. The two states' parabolas cross 5.3 eV up, which is the classical barrier to capture without light. Any error in HSE06's gap passes into these energies.", "At a charge of +3 and +1 at least one starting structure didn't settle, or rearranged the whole cell, and is left out. Where Au has a partly filled d or f shell, its levels are less sure, since r²SCAN misplaces such a shell. That near the valence-band top, and at so high a charge, (+3/+2) may not lie in the gap at all, given the error of the correction for the cell's size.", "No functional gave this defect settled charges or levels, so there are none to compare."]}, "run_times": {"this_property": ["Our DFT code, r²SCAN single point (9 atoms, 5×5×5 k-mesh): 3 s on 4 vCPUs (AMD EPYC).", "Our DFT code, HSE06 single point with band energies (9 atoms, 4×4×4 k-mesh, bands at 3 k-points): 11 s on 16 vCPUs (AMD EPYC).", "Our DFT code, r²SCAN single point with band energies (9 atoms, 180 k-points, bands at 4 k-points): 4 s on 4 vCPUs (AMD EPYC).", "Our DFT code, r²SCAN DFPT Γ-point phonons, permittivity and Born charges with their ground state (9 atoms, 5×5×5 k-mesh, further k-points of its own for the field's response): 11 s on 16 vCPUs (AMD EPYC).", "pydefect, finite-size charge corrections, 37 runs: 2 to 4 s each on 4 vCPUs (AMD EPYC), summing to 97 s.", "Its runs, timed or not, include those on the perfect crystal, and any on an element, but not those behind its hull of competing phases."]}}